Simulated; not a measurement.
{"formula": "C15H11I2MnN3", "space_group": "C2/c", "property": "orbital make-up of the electronic states", "method": {"name": "r²SCAN+rVV10, with Löwdin's projections of the states", "program": "our DFT code", "known_error": "In our tests on 61 crystals, our DFT code and VASP agreed within 0.05 eV on a centre and 1 point on a share nine times in ten, but another choice of orbitals often changes a share by 10 to 60% of itself, and typically moves a centre by 0.1 eV, or by 0.3 for an early metal's d and 0.7 for a metal's p."}, "notes": ["Our DFT code projects the states on free atoms' orbitals, made orthogonal by Löwdin's method, and our own script averages over energy, so counts and shares are approximate.", "A shell's centre is the mean energy of the middle 80% of its filled states, over all its element's atoms, and its marks are the means around their 10% and 90% points. Its count includes its share of the bonds, so a formally empty shell has one too.", "What a shell has below the lowest energy that is counted, as in the 2s bands of N, O and F, is left out, so its count can be short.", "Energies are from the valence-band top, and states are counted down to −12 eV. A shell may have gaps between its marks, so its centre is a mean and needn't be a level. Weight in a distant band can pull a mark far out, and the centre too.", "The shares of the highest filled and the lowest empty state are means over any states that are degenerate with them. Those within 0.3 eV can differ, since a flatter band nearby can outweigh that state.", "The rest of the states lies in shells that aren't named, such as most elements' outer s, or in no orbital, as between the atoms. Most metals' empty p shells aren't projected on, so their neighbours' counts and shares take in part of that weight.", "These states are calculated without spin–orbit coupling, which would split I 5p.", "The remaining notes are on the crystal's structure and ground state.", "Without a U, the gap in r²SCAN+rVV10 of a compound with moments on an open d shell can be several times too narrow.", "r²SCAN+rVV10 can choose the wrong magnetic order, or give one to a crystal that really has none."], "caution": "The crystal's structure or ground state is in some doubt; see the notes after the results.", "structure": {"cell": {"a": 17.083, "b": 9.733, "c": 11.745, "beta": 127.15}, "sites": [["Mn", "4e", 0, 0.2388, 0.25], ["C", "4e", 0, 0.7329, 0.25], ["C", "8f", 0.0492, 0.0526, 0.712], ["C", "8f", 0.0502, 0.1958, 0.7098], ["C", "8f", 0.1001, 0.0362, 0.1736], ["C", "8f", 0.1338, 0.2604, 0.1506], ["C", "8f", 0.1542, 0.0145, 0.6298], ["C", "8f", 0.1892, 0.2176, 0.1066], ["C", "8f", 0.1994, 0.0778, 0.0961], ["N", "4e", 0, 0.0152, 0.25], ["N", "8f", 0.0903, 0.1723, 0.1831], ["H", "4e", 0, 0.6216, 0.25], ["H", "8f", 0.088, 0.2511, 0.676], ["H", "8f", 0.1225, 0.3687, 0.1583], ["H", "8f", 0.1605, 0.124, 0.6203], ["H", "8f", 0.2221, 0.2939, 0.0802], ["H", "8f", 0.2422, 0.0391, 0.0627], ["I", "8f", 0.1293, 0.3938, 0.4808]], "relaxed_in": "r²SCAN+rVV10", "starting_structure": "a measured one from the Crystallography Open Database"}, "values": {"filled_shells": {"Mn 3d": {"electrons_per_atom": 5.3, "centre_eV": -2.22, "lower_mark_eV": -3.9, "upper_mark_eV": -0.4}, "C 2p": {"electrons_per_atom": 2.6, "centre_eV": -5.9, "lower_mark_eV": -9.5, "upper_mark_eV": -2.6}, "N 2p": {"electrons_per_atom": 3.4, "centre_eV": -5.29, "lower_mark_eV": -9.4, "upper_mark_eV": -2.6}, "H 1s": {"electrons_per_atom": 0.6, "centre_eV": -6.79, "lower_mark_eV": -9.7, "upper_mark_eV": -4.4}, "I 5p": {"electrons_per_atom": 5.6, "centre_eV": -1.48, "lower_mark_eV": -2.7, "upper_mark_eV": -0.7}}, "shares_within_0.3_eV_of_the_valence_band_top_percent": {"Mn 3d": 51, "N 2p": 22, "I 5p": 13, "C 2p": 4, "H 1s": 2, "the rest": 9}, "shares_within_0.3_eV_of_the_conduction_band_bottom_percent": {"C 2p": 61, "N 2p": 29, "Mn 3d": 4, "I 5p": 2, "the rest": 4}, "shares_of_the_highest_filled_state_percent": {"Mn 3d": 51, "N 2p": 22, "I 5p": 13, "C 2p": 4, "H 1s": 2, "the rest": 9}, "shares_of_the_lowest_empty_state_percent": {"C 2p": 60, "N 2p": 27, "Mn 3d": 7, "I 5p": 1, "the rest": 5}}, "ground_state": {"method": "r²SCAN+rVV10", "program": "our DFT code", "energy_above_hull_meV_per_atom": 183, "magnetic_order": "antiferromagnetic", "kind_of_order_is_decided_in_this_method": false}, "notes_on_the_results": {"notes": ["The remaining notes are on the crystal's structure and ground state.", "Its volume ends 6% smaller than in the measured structure from which it began. The calculation leaves out thermal and zero-point expansion.", "The magnetic order is undecided, since the lowest states are too close to rank with confidence.", "The gap depends on the order: in r²SCAN+rVV10 and on the same k-points, another state, with a net moment of 5.0 μB per formula unit, has a gap that is 0.11 eV narrower."]}, "run_times": {"this_property": ["Our DFT code, r²SCAN+rVV10 single point with density of states (64 atoms, 4×4×4 k-mesh, 7×7×7 k-mesh for the density of states, spin-polarised): 34 min on 16 vCPUs (Intel Xeon)."]}}